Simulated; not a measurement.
{"formula": "K3Tl2AcO6", "space_group": "C2/m", "property": "Bader charges", "method": {"name": "r²SCAN, with Bader's analysis of the density", "program": "our DFT code", "known_error": "In our tests on over 100 crystals, our DFT code's and VASP's mean charges of an element differed by 0.01 e in the median, and by about 0.3 e at most, in perchlorates, where our DFT code's match a calculation with all the electrons."}, "notes": ["Sites are numbered by element in the order of the structure's list, and are given only where an element's atoms differ by 0.05 e or more.", "A Bader charge is not an oxidation state: in a salt it's usually smaller, and in an alloy it also counts how the atoms share the space.", "Our own script averages the atoms' charges, and gives any maximum of the density on a bond between two like atoms of a non-metal or metalloid to those atoms.", "The values leave out spin–orbit coupling.", "The remaining notes are on the crystal's structure and ground state.", "The gap in r²SCAN is typically 20 to 30% too narrow, by our tests.", "With spin–orbit coupling a gap in r²SCAN is usually too narrow, so it needn't be nearer the real one than the gap without."], "values": {"mean_charges_e": {"K": 0.82, "Tl": 1.45, "Ac": 2.19, "O": -1.26}, "charges_of_unlike_sites_e": {"O1": -1.27, "O2": -1.15, "O3": -1.36}, "mean_basin_volumes_Å3": {"K": 19.0, "Tl": 17.3, "Ac": 21.5, "O": 15.6}}, "structure": {"cell": {"a": 16.159, "b": 3.617, "c": 7.43, "beta": 107.77}, "sites": [["K", "2a", 0, 0, 0], ["K", "4i", 0.3295, 0, 0.6776], ["Tl", "4i", 0.3298, 0, 0.1629], ["Ac", "2c", 0, 0, 0.5], ["O", "4i", 0.1628, 0, 0.62], ["O", "4i", 0.1811, 0, 0.0488], ["O", "4i", 0.4826, 0, 0.2593]], "relaxed_in": "r²SCAN", "starting_structure": "a calculated one from the Alexandria database"}, "ground_state": {"method": "r²SCAN", "program": "our DFT code", "energy_above_hull_meV_per_atom": 45, "magnetic_order": "none"}, "run_times": {"this_property": ["Our DFT code, r²SCAN single point with Bader charges (12 atoms, 200 k-points): 53 s on 4 vCPUs (Intel Xeon)."]}}